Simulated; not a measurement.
{"formula": "CsSbSe2", "space_group": "P2_1/c", "property": "band gap", "method": {"name": "HSE06, without phonons or spin–orbit coupling, but for the values that name the coupling", "program": "dft", "known_error": "In our tests on 150 semiconductors to which it gave 1 to 4 eV, HSE06 missed the measured gap by 0.3 eV on average, and was up to about 1 eV too narrow in ionic ones."}, "notes": ["HSE06's band edges were sought on its k-mesh, at points where the ground state's bands lie at or near their edges, and where its own levels pointed to a narrower gap. So a place that symmetry doesn't fix is usually taken from those bands, and is only rough.", "The change that spin–orbit coupling makes to the gap is from HSE06 made self-consistent with it.", "Coordinates of k are in the reciprocal axes of the conventional cell.", "The remaining notes are on the crystal's structure and ground state.", "A measured crystal that otherwise matches it is reported with a distortion to a lower symmetry, which the calculated one lacks."], "structure": {"cell": {"a": 7.571, "b": 10.191, "c": 7.477, "beta": 102.74}, "sites": [["Cs", "4e", 0.1655, 0.0614, 0.2881], ["Sb", "4e", 0.4096, 0.6692, 0.369], ["Se", "4e", 0.1724, 0.7476, 0.5453], ["Se", "4e", 0.3233, 0.07, 0.7964]], "relaxed_in": "r²SCAN+rVV10", "starting_structure": "a calculated one from the Materials Project"}, "values": {"band_gap_eV": 1.92, "gap_type": "indirect", "valence_top_at": "near k = (0.01, 0, 0.37)", "conduction_bottom_at": "zone-boundary point k = (0.5, 0, 0)", "least_direct_gap_eV": 2.19, "least_direct_gap_at": "zone-boundary point k = (0.5, 0, 0)", "band_gap_with_spin_orbit_eV": 1.89, "least_direct_gap_with_spin_orbit_eV": 2.16}, "ground_state": {"method": "r²SCAN+rVV10", "program": "dft", "energy_above_hull_meV_per_atom": 0, "band_gap_eV": 1.54, "band_gap_with_spin_orbit_eV": 1.51, "magnetic_order": "none"}, "run_times": {"this_property": ["HSE06 single point with band energies (16 atoms, 20 k-points, bands at 7 k-points): 28 s on 32 vCPUs (AMD EPYC).", "HSE06 single point with band energies (16 atoms, 8 k-points, bands at 1 k-point): 23 s on 16 vCPUs (AMD EPYC).", "HSE06+SOC single point with band energies (16 atoms, 8 k-points, bands at 1 k-point): 2.2 min on 32 vCPUs (AMD EPYC).", "Together these used 93 vCPU-minutes."]}}